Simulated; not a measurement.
{"formula": "Y2Pt4SnSi3", "space_group": "P-4m2", "property": "electric field gradients and quadrupole couplings", "method": {"name": "r²SCAN", "program": "dft", "known_error": "These runs use's own PAW data, which differ from the ground state's."}, "notes": ["The gradients are for atoms at rest. Vzz is the tensor's principal value of largest size. A site's number counts its element's sites in the structure's order.", "Spin–orbit coupling is left out, which can move the gradients at and beside Pt and Sn. In our tests it moved some heavy elements' by next to nothing, and Bi's in Bi₂Se₃ by over half."], "caution": "Some of these results are doubtful; see the notes after them.", "structure": {"cell": {"a": 4.159, "c": 10.524}, "sites": [["Y", "2g", 0, 0.5, 0.2354], ["Pt", "1a", 0, 0, 0], ["Pt", "1b", 0.5, 0.5, 0], ["Pt", "2g", 0, 0.5, 0.6502], ["Sn", "1c", 0.5, 0.5, 0.5], ["Si", "1d", 0, 0, 0.5], ["Si", "2g", 0, 0.5, 0.873]], "relaxed_in": "r²SCAN", "starting_structure": "a calculated one from the Alexandria database"}, "values": {"sites": {"Y": {"Vzz_1e21_V_per_m2": 4.03, "asymmetry": 0.09}, "Pt1": {"Vzz_1e21_V_per_m2": -6.56, "asymmetry": 0.0, "Vzz_axis": "along c"}, "Pt2": {"Vzz_1e21_V_per_m2": -7.4, "asymmetry": 0.0, "Vzz_axis": "along c"}, "Pt3": {"Vzz_1e21_V_per_m2": -10.4, "asymmetry": 0.3, "Vzz_axis": "along c (towards a neighbouring Si)"}, "Sn": {"Vzz_1e21_V_per_m2": -12.0, "asymmetry": 0.0}, "Si1": {"Vzz_1e21_V_per_m2": -1.84, "asymmetry": 0.0}, "Si2": {"Vzz_1e21_V_per_m2": -1.42, "asymmetry": 0.05}}}, "ground_state": {"method": "r²SCAN", "program": "dft", "energy_above_hull_meV_per_atom": 67, "magnetic_order": "none"}, "notes_on_the_results": {"notes": ["By Löwdin's projections in the DFT code, Pt1's d orbitals hold 8.99 electrons, and dxy + dx²−y² − (dxz + dyz)/2 − dz² is −0.02, with z along the axis of Vzz; Pt2's d orbitals hold 8.99 electrons, and dxy + dx²−y² − (dxz + dyz)/2 − dz² is −0.02, with z along the axis of Vzz; Pt3's d orbitals hold 9.02 electrons, and dxy + dx²−y² − (dxz + dyz)/2 − dz² is +0.03, with z along the axis of Vzz. These counts move charge from anions to cations, so they compare only between sites with like neighbours, and to about 0.03 electron. A positive imbalance makes Vzz more positive, but uneven p orbitals, which aren't counted, often outweigh it.", "The gradient at Pt1, Pt2 and Pt3 is what is left of large parts that cancel.", "At Y, Sn, Si1 and Si2, a coarser mesh of k-points may change the gradient by up to a quarter, or by 0.04 × 10²¹ V/m² where it is small.", "We haven't compared a gradient at Pt1, Pt2 and Pt3 with measurement, so the known error doesn't cover it."]}, "run_times": {"this_property": ["r²SCAN single point with electric field gradients (10 atoms, 2,250 k-points): 3.8 min on 4 vCPUs (Intel Xeon).", "r²SCAN single point with electric field gradients on a coarser k-mesh as a check (10 atoms, 968 k-points): 1.9 min on 4 vCPUs (Intel Xeon).", "r²SCAN single point (10 atoms, 486 k-points): 28 s on 4 vCPUs (AMD EPYC).", "Together these used 25 vCPU-minutes."]}}